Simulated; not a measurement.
{"formula": "GdHICl", "space_group": "P-3m1", "property": "relaxed structure and formation energy", "method": {"name": "r²SCAN+rVV10", "program": "dft", "known_error": "On layered crystals in our tests, it missed measured formation enthalpies by 0.08 eV per atom and volumes by 1.9% on average. Its competing phases and elements may have used any of our builds. Put on one zero, their energies agreed within 0.13 meV per atom in nine of ten, but about one magnetic run in fifty ended in another state."}, "notes": ["A learned potential took the relaxation's first steps, and DFT finished it. No distortion of lower symmetry was looked for, except any that an order of spins or orbitals brings, so the crystal may be unstable against one.", "The values with spin–orbit coupling rest on a further run, with no atom moved and the spins started along c. All the others leave it out.", "The hull is built from a list of measured and predicted phases of these elements, in the same method. Most of those were relaxed by a learned potential and then loosely by DFT, which in a few left the potential's cell as it was.", "The formation energy leaves out zero-point energy, which matters with so much hydrogen.", "Our list of phases has no other structure of this formula, so none was compared.", "Its gap is called direct or indirect in the zone of the magnetic cell, which is 4 times as large as the crystal's primitive cell and folds its bands.", "The gap of a halide in r²SCAN+rVV10 is typically 25 to 35% too narrow, by our tests.", "With spin–orbit coupling a gap in r²SCAN+rVV10 is usually too narrow, so it needn't be nearer the real one than the gap without.", "r²SCAN+rVV10 can choose the wrong magnetic order, or give one to a crystal that really has none."], "caution": "Some of these results are doubtful; see the notes after them.", "structure": {"cell": {"a": 3.912, "c": 14.139}, "sites": [["Gd", "2c", 0, 0, 0.2217], ["H", "2d", "1/3", "2/3", 0.2257], ["I", "2d", "1/3", "2/3", 0.6245], ["Cl", "2d", "1/3", "2/3", 0.8977]], "relaxed_in": "r²SCAN+rVV10", "before_relaxation": {"source": "a calculated one from the Open Quantum Materials Database", "space_group": "P-3m1", "cell": {"a": 3.913, "c": 15.096}, "sites": [["Gd", "2c", 0, 0, 0.2377], ["H", "2d", "1/3", "2/3", 0.2425], ["I", "2d", "1/3", "2/3", 0.6184], ["Cl", "2d", "1/3", "2/3", 0.8744]]}}, "values": {"formation_energy_eV_per_atom": -1.725, "energy_above_hull_meV_per_atom": 11, "cohesive_energy_eV_per_atom": 4.07, "band_gap_eV": 2.95, "gap_is_direct": false, "least_direct_gap_eV": 2.96, "density_g_per_cm3": 5.68, "volume_Å3_per_atom": 23.42, "magnetic_order": "antiferromagnetic", "kind_of_order_is_decided_in_this_method": true, "net_moment_μB_per_formula_unit": 0.0, "formation_energy_with_spin_orbit_eV_per_atom": -1.718, "band_gap_with_spin_orbit_eV": 2.5, "dimensions_of_bonding": 2, "is_polar": false, "nearest_neighbours_Å": {"Gd–H": 2.26, "Gd–Cl": 2.82, "H–I": 3.1}, "neighbours": {"Gd": "3 H at 2.26 Å, 3 Cl at 2.82 Å and 3 I at 3.14 Å", "H": "3 Gd at 2.26 Å", "I": "3 H at 3.10 Å and 3 Gd at 3.14 Å", "Cl": "3 Gd at 2.82 Å"}, "shortest_distances_of_other_pairs_Å": {"Gd–Gd": 3.91}, "lowest_mixture_of_other_formulas": [{"formula": "GdHCl2", "space_group": "P6_3/mmc", "share_of_atoms": 0.5, "formation_energy_eV_per_atom": -2.084, "structure_is_from": "OQMD"}, {"formula": "GdHI2", "space_group": "P6_3/mmc", "share_of_atoms": 0.5, "formation_energy_eV_per_atom": -1.388, "structure_is_from": "OQMD"}], "energy_above_that_mixture_meV_per_atom": 11}, "notes_on_the_results": {"notes": ["Through its 3 H, 3 I and 3 Cl, Gd shares faces with 6 Gd.", "The strongest bonds, judged by their lengths, form layers, and the shortest contact between those is Cl–Cl at 3.67 Å.", "The formation energy is relative to ferromagnetic hcp Gd, H₂ molecules, solid I₂ and Cl₂ molecules.", "Its band edges weren't searched for again with spin–orbit coupling, so its gap with that may be too wide."]}, "run_times": {"relaxation_and_ground_state": ["The learned potential PET-OMat, first guess at the structure, which DFT may not use (8 atoms): 11 s on 4 vCPUs (Intel Xeon).", "r²SCAN+rVV10 single point, 10 runs (spin-polarised): from 7 s (8 atoms, 50 k-points, light settings) to 19 s (16 atoms, 18 k-points, light settings) on 4 vCPUs (Intel Xeon), summing to 2.3 min.", "r²SCAN+rVV10 single point, 4 runs (spin-polarised, light settings): from 5 s (16 atoms, 36 k-points) to 27 s (32 atoms, 24 k-points) on 16 vCPUs, summing to 61 s.", "r²SCAN+rVV10 relaxation, 6 runs (spin-polarised): from 6 s (8 atoms, 72 k-points, 2 steps) to 60 s (32 atoms, 72 k-points, 2 steps) on 16 vCPUs, summing to 2.3 min.", "r²SCAN+rVV10 single point with band energies, 4 runs (32 atoms, spin-polarised): from 32 s (8 k-points, bands at 13 k-points) to 2.5 min (72 k-points, bands at 44 k-points) on 16 vCPUs (Intel Xeon), summing to 7.5 min.", "r²SCAN+rVV10+SOC single point with band energies, 2 runs (32 atoms, 8 k-points, bands at 13 k-points): 2.0 to 2.6 min each on 16 vCPUs (Intel Xeon).", "Together these used 4.3 vCPU-hours."]}}